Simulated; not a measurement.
{"material": "amorphous La₁O₀.₉₁N₀.₃₉ on GaSb", "family": "amorphous insulators on silicon, germanium and other cubic channels", "design": {"channel": "GaSb", "host": "La", "guest": null, "share": 0.5, "nitrogen": 0.3}, "what": "one periodic stack of amorphous La₁O₀.₉₁N₀.₃₉ and GaSb(001), with two interfaces", "formula": "Ga48La61N27O63Sb40", "method": "A stack is periodic, with two abrupt interfaces on GaSb(001), and has no native oxide, interlayer, hydrogen or fixed charge. Both of the channel's faces end in Ga. The insulator has just enough extra anions to take the electrons of the faces' cut bonds. The insulator was melted and quenched between the faces by the learned potential PET-MAD, with every mass set to 25 u, under restraints that keep the channel whole, its back bonds free of anions, the anions apart and the film unpolarised. Then r²SCAN relaxed it for up to about eight steps at one k-point, with the channel's inner planes held, and lined up the two sides by the potentials at their atoms. The insulator's edges are medians over 6 cells of the glass alone, which PET-MAD quenched and r²SCAN relaxed. They are from PBE0 with 1/ε∞ of exact exchange, in one snapshot of PET-MAD's zero-point and 300 K vibrations. The channel's edges are HSE06's at r²SCAN's lattice, with the valence edge raised as spin–orbit coupling raises r²SCAN's. The code is our DFT code, but for the channel's lattice and spin–orbit shift and the glass's ε∞, which are VASP's.", "check_against_measurements": {"summary": "This method failed its check, against internal photoemission from one group on 12 channels and photoemission from seven groups on silicon. Between channels, a change in the insulator's conduction edge over the channel's valence edge was 0.68 eV off (root mean square), where 0.5 was allowed and predicting no change gives 0.70. A change of insulator was 0.69 eV off for electrons, against 0.64, and 0.87 for holes, against 0.92. Without silica, both were about twice as far off as predicting no change. Against internal photoemission, the conduction edges of insulators other than silica lay 0.5 eV too low on silicon, on average, and 0.5 eV too high on germanium. Barriers for holes were 0.7 eV too high on average, and Al₂O₃'s and HfO₂'s on silicon 0.9 to 2.3 eV too high. Nine of the alloy channels weren't compared, SiGe among them. The channel's gap, which the barrier for electrons subtracts, is unchecked, as are the density, the permittivity and the bonds.", "properties": {}}, "caveats": ["The potential feels no long-range field, and it sets where the ions near the interface end up, and so the interface's dipole. Melting eight pairs again in r²SCAN moved their mean barriers by up to 0.7 eV, and the standard errors leave that out.", "A stack has a gap if r²SCAN gives it over 0.3 eV at its one k-point. The others are averaged in, and the mean is unsound if they are the majority.", "By our own rule, a cell is partly crystallised if its cations' strongest Bragg peak is over half a perfect crystal's. Glassy ones have 0.15 to 0.4 of it, and some lie between.", "The hybrid's gaps of these glasses can miss those of real films by about 2 eV either way. Silica's is 9.9 eV against a measured 8.9 (Afanas'ev and Stesmans, 2000)."], "this_stack": {"electron_barrier_ev": 0.953, "hole_barrier_ev": 1.328, "r2scan_gap_at_one_k_point_ev": 0.911}, "mean_of_all_stacks": {"electron_barrier_ev": 1.049, "hole_barrier_ev": 1.235, "percent_with_a_gap": 80.0}, "partly_crystallised": false, "strongest_bragg_peak_of_the_cations": 0.33, "mean_atom_of_the_channel_faces": {"bonds_to_insulator_anions": 1.875, "bonds_to_insulator_cations": 0.0, "bonds_along_the_face": 0.0, "share_with_under_four_bonds": 0.25}, "largest_force_left_ev_angstrom": 0.063, "quench_ps": 14.4, "structure_from_learned_potential": {"lattice_angstrom": [[12.272, 0.0, 0.0], [0.0, 12.272, 0.0], [0.0, 0.0, 35.684]], "sites_fractional": [["Ga", 0.0168, 0.0334, 0.4299], ["Ga", 0.1978, 0.2182, 0.4159], ["Ga", 0.0513, 0.5801, 0.4394], ["Ga", 0.2548, 0.7687, 0.4368], ["Ga", 0.4623, 0.9578, 0.4465], ["Ga", 0.7786, 0.2685, 0.4257], ["Ga", 0.5349, 0.5223, 0.4344], ["Ga", 0.7183, 0.7406, 0.4369], ["Sb", 0.1149, 0.3977, 0.3881], ["Sb", 0.3779, 0.1207, 0.3915], ["Sb", 0.1274, 0.882, 0.3886], ["Sb", 0.3794, 0.6287, 0.3921], ["Sb", 0.6302, 0.379, 0.3881], ["Sb", 0.8715, 0.1212, 0.3843], ["Sb", 0.6072, 0.8747, 0.391], ["Sb", 0.8799, 0.6395, 0.3928], ["Ga", 0.003, 0.2557, 0.3438], ["Ga", 0.2518, 0.0022, 0.3448], ["Ga", 0.0041, 0.7565, 0.3453], ["Ga", 0.2559, 0.5023, 0.3452], ["Ga", 0.4971, 0.2487, 0.3453], ["Ga", 0.74, 0.9911, 0.3444], ["Ga", 0.4975, 0.7476, 0.3446], ["Ga", 0.7588, 0.5057, 0.3455], ["Sb", 0.125, 0.125, 0.3009], ["Sb", 0.375, 0.375, 0.3009], ["Sb", 0.125, 0.625, 0.3009], ["Sb", 0.375, 0.875, 0.3009], ["Sb", 0.625, 0.125, 0.3009], ["Sb", 0.875, 0.375, 0.3009], ["Sb", 0.625, 0.625, 0.3009], ["Sb", 0.875, 0.875, 0.3009], ["Ga", 0.0, 0.0, 0.2579], ["Ga", 0.25, 0.25, 0.2579], ["Ga", 0.0, 0.5, 0.2579], ["Ga", 0.25, 0.75, 0.2579], ["Ga", 0.5, 0.0, 0.2579], ["Ga", 0.75, 0.25, 0.2579], ["Ga", 0.5, 0.5, 0.2579], ["Ga", 0.75, 0.75, 0.2579], ["Sb", 0.125, 0.375, 0.2149], ["Sb", 0.375, 0.125, 0.2149], ["Sb", 0.125, 0.875, 0.2149], ["Sb", 0.375, 0.625, 0.2149], ["Sb", 0.625, 0.375, 0.2149], ["Sb", 0.875, 0.125, 0.2149], ["Sb", 0.625, 0.875, 0.2149], ["Sb", 0.875, 0.625, 0.2149], ["Ga", 0.0, 0.25, 0.172], ["Ga", 0.25, 0.0, 0.172], ["Ga", 0.0, 0.75, 0.172], ["Ga", 0.25, 0.5, 0.172], ["Ga", 0.5, 0.25, 0.172], ["Ga", 0.75, 0.0, 0.172], ["Ga", 0.5, 0.75, 0.172], ["Ga", 0.75, 0.5, 0.172], ["Sb", 0.125, 0.125, 0.129], ["Sb", 0.375, 0.375, 0.129], ["Sb", 0.125, 0.625, 0.129], ["Sb", 0.375, 0.875, 0.129], ["Sb", 0.625, 0.125, 0.129], ["Sb", 0.875, 0.375, 0.129], ["Sb", 0.625, 0.625, 0.129], ["Sb", 0.875, 0.875, 0.129], ["Ga", 0.9998, 0.9973, 0.0843], ["Ga", 0.2485, 0.2519, 0.0821], ["Ga", 0.0141, 0.4831, 0.0841], ["Ga", 0.2532, 0.748, 0.0851], ["Ga", 0.4929, 0.0056, 0.0849], ["Ga", 0.7547, 0.2456, 0.0843], ["Ga", 0.5026, 0.4944, 0.0846], ["Ga", 0.7587, 0.7471, 0.0862], ["Sb", 0.1379, 0.3749, 0.0323], ["Sb", 0.372, 0.1254, 0.0372], ["Sb", 0.1235, 0.8647, 0.0406], ["Sb", 0.3769, 0.6232, 0.0388], ["Sb", 0.6273, 0.3681, 0.0402], ["Sb", 0.8679, 0.1106, 0.0377], ["Sb", 0.6335, 0.8855, 0.0452], ["Sb", 0.8874, 0.6166, 0.0461], ["Ga", 0.0236, 0.2078, 0.9945], ["Ga", 0.2293, 0.0033, 0.997], ["Ga", 0.0241, 0.7061, 0.9981], ["Ga", 0.2471, 0.5706, 0.9776], ["Ga", 0.5105, 0.2324, 0.9897], ["Ga", 0.6737, 0.0085, 0.9856], ["Ga", 0.5487, 0.7305, 0.0064], ["Ga", 0.7632, 0.5062, 0.0008], ["La", 0.0727, 0.0383, 0.6963], ["La", 0.9875, 0.2518, 0.6085], ["O", 0.4677, 0.4391, 0.4724], ["La", 0.7691, 0.4638, 0.8798], ["N", 0.4998, 0.6296, 0.5888], ["La", 0.0319, 0.2886, 0.4964], ["La", 0.7721, 0.531, 0.6627], ["O", 0.9283, 0.4371, 0.6321], ["La", 0.541, 0.2394, 0.6143], ["La", 0.8909, 0.5141, 0.5695], ["La", 0.2102, 0.7806, 0.6558], ["O", 0.8908, 0.1272, 0.7155], ["N", 0.1558, 0.6702, 0.4618], ["O", 0.3727, 0.1248, 0.8886], ["O", 0.3291, 0.051, 0.7908], ["O", 0.5515, 0.1725, 0.6842], ["N", 0.7237, 0.4799, 0.5323], ["N", 0.3398, 0.8773, 0.4624], ["La", 0.555, 0.6802, 0.8576], ["La", 0.8179, 0.5028, 0.4758], ["La", 0.0524, 0.4699, 0.8218], ["La", 0.4401, 0.5503, 0.6496], ["La", 0.6799, 0.2246, 0.8188], ["La", 0.7388, 0.9859, 0.8786], ["N", 0.4636, 0.4884, 0.7459], ["N", 0.5447, 0.0501, 0.4776], ["La", 0.736, 0.0814, 0.6795], ["La", 0.3579, 0.7906, 0.9356], ["O", 0.2797, 0.6229, 0.6226], ["La", 0.6102, 0.7624, 0.6203], ["La", 0.0487, 0.7115, 0.9046], ["La", 0.9596, 0.3217, 0.7154], ["O", 0.1145, 0.1586, 0.5603], ["La", 0.2408, 0.4569, 0.7403], ["La", 0.2583, 0.2512, 0.6679], ["N", 0.1159, 0.1271, 0.8601], ["O", 0.6583, 0.7292, 0.7669], ["O", 0.6459, 0.6097, 0.4565], ["La", 0.8887, 0.0241, 0.7715], ["O", 0.1425, 0.8906, 0.5343], ["O", 0.2902, 0.4421, 0.6769], ["La", 0.2709, 0.498, 0.4775], ["La", 0.8385, 0.7357, 0.8312], ["O", 0.7082, 0.5882, 0.8331], ["La", 0.272, 0.6948, 0.8282], ["La", 0.2071, 0.1558, 0.9183], ["La", 0.0276, 0.6819, 0.7402], ["La", 0.2734, 0.2627, 0.5635], ["O", 0.877, 0.6828, 0.691], ["N", 0.9299, 0.9141, 0.8902], ["O", 0.3407, 0.7405, 0.7027], ["O", 0.5529, 0.3332, 0.8516], ["O", 0.1239, 0.8367, 0.7149], ["O", 0.0779, 0.0598, 0.7657], ["La", 0.7224, 0.7225, 0.5344], ["O", 0.7765, 0.6591, 0.605], ["O", 0.0605, 0.6764, 0.6245], ["N", 0.6821, 0.8327, 0.8481], ["La", 0.7557, 0.514, 0.7749], ["O", 0.1715, 0.3447, 0.6102], ["O", 0.4091, 0.8095, 0.8757], ["O", 0.068, 0.9308, 0.6367], ["O", 0.2486, 0.3221, 0.4985], ["O", 0.8141, 0.1522, 0.6223], ["O", 0.4766, 0.9474, 0.7305], ["La", 0.3917, 0.9875, 0.8488], ["La", 0.9484, 0.9631, 0.9528], ["N", 0.1101, 0.6238, 0.9643], ["La", 0.4436, 0.2343, 0.4848], ["La", 0.9818, 0.8084, 0.5062], ["O", 0.1841, 0.3425, 0.9211], ["O", 0.8726, 0.652, 0.8916], ["N", 0.8082, 0.4508, 0.9542], ["O", 0.3029, 0.2686, 0.7424], ["La", 0.4373, 0.3982, 0.8045], ["N", 0.5187, 0.2834, 0.544], ["O", 0.3404, 0.1011, 0.5233], ["O", 0.4105, 0.7994, 0.7912], ["O", 0.9216, 0.5914, 0.7884], ["O", 0.0797, 0.5132, 0.7084], ["N", 0.7694, 0.4126, 0.7154], ["La", 0.514, 0.0169, 0.5431], ["N", 0.0734, 0.2206, 0.6737], ["La", 0.9384, 0.2149, 0.8752], ["N", 0.4797, 0.3289, 0.9492], ["O", 0.5817, 0.0554, 0.6062], ["O", 0.5562, 0.2586, 0.7705], ["O", 0.5732, 0.0509, 0.8382], ["La", 0.4252, 0.0044, 0.6498], ["N", 0.7521, 0.9028, 0.6516], ["N", 0.9607, 0.2293, 0.9448], ["N", 0.607, 0.6641, 0.6789], ["O", 0.8343, 0.093, 0.8299], ["La", 0.5839, 0.3584, 0.7123], ["N", 0.7681, 0.8152, 0.4793], ["O", 0.9455, 0.8489, 0.7912], ["O", 0.2788, 0.046, 0.6948], ["O", 0.1114, 0.0879, 0.9777], ["La", 0.4372, 0.1316, 0.7419], ["O", 0.957, 0.9741, 0.4735], ["La", 0.9195, 0.7896, 0.6262], ["O", 0.7876, 0.3732, 0.8149], ["O", 0.6612, 0.6271, 0.9908], ["N", 0.8258, 0.2982, 0.4727], ["La", 0.7486, 0.0019, 0.4717], ["O", 0.0662, 0.3409, 0.7701], ["O", 0.2702, 0.9544, 0.9503], ["La", 0.2913, 0.4551, 0.8884], ["La", 0.054, 0.9519, 0.8417], ["La", 0.5936, 0.9005, 0.7875], ["La", 0.4892, 0.6736, 0.7367], ["La", 0.5215, 0.5143, 0.957], ["La", 0.0164, 0.4247, 0.9392], ["La", 0.5363, 0.2119, 0.9029], ["O", 0.6298, 0.592, 0.9091], ["La", 0.335, 0.7043, 0.5688], ["La", 0.1818, 0.1977, 0.7954], ["N", 0.9225, 0.3317, 0.5501], ["N", 0.9581, 0.4034, 0.8766], ["La", 0.7741, 0.261, 0.9614], ["La", 0.7379, 0.7949, 0.7092], ["O", 0.0229, 0.4682, 0.4743], ["N", 0.327, 0.88, 0.6109], ["O", 0.7555, 0.9373, 0.9481], ["N", 0.6116, 0.1317, 0.9658], ["O", 0.4053, 0.5621, 0.8417], ["La", 0.1234, 0.5039, 0.6433], ["O", 0.9382, 0.7767, 0.9606], ["O", 0.8773, 0.8462, 0.5614], ["La", 0.7501, 0.7221, 0.9398], ["O", 0.5304, 0.7697, 0.9566], ["N", 0.3604, 0.1643, 0.6171], ["O", 0.172, 0.6129, 0.7792], ["O", 0.7229, 0.0783, 0.5298], ["La", 0.1754, 0.9919, 0.5876], ["O", 0.626, 0.866, 0.5606], ["O", 0.897, 0.6371, 0.5179], ["O", 0.7427, 0.2352, 0.8947], ["O", 0.1544, 0.5777, 0.8679], ["La", 0.5271, 0.4838, 0.5394], ["La", 0.7697, 0.9978, 0.5863], ["La", 0.2141, 0.0063, 0.4891], ["N", 0.1124, 0.1419, 0.4496], ["La", 0.7449, 0.2752, 0.5329], ["O", 0.2502, 0.3774, 0.8222], ["O", 0.34, 0.5529, 0.5304], ["N", 0.3467, 0.5821, 0.9379], ["La", 0.2969, 0.8921, 0.7441], ["O", 0.5697, 0.4077, 0.6474], ["O", 0.7241, 0.9682, 0.744], ["O", 0.1665, 0.8183, 0.8639]]}, "structure_after_r2scan": {"lattice_angstrom": [[12.272, 0.0, 0.0], [0.0, 12.272, 0.0], [0.0, 0.0, 35.684]], "sites_fractional": [["Ga", 0.0097, 0.0354, 0.4306], ["Ga", 0.1959, 0.2184, 0.4184], ["Ga", 0.0501, 0.5707, 0.4379], ["Ga", 0.2531, 0.7618, 0.4355], ["Ga", 0.4599, 0.9547, 0.4458], ["Ga", 0.7727, 0.2663, 0.4264], ["Ga", 0.5334, 0.5206, 0.4341], ["Ga", 0.7163, 0.7395, 0.4377], ["Sb", 0.1183, 0.3965, 0.3877], ["Sb", 0.3727, 0.1204, 0.3915], ["Sb", 0.1231, 0.8823, 0.3895], ["Sb", 0.3811, 0.6281, 0.3913], ["Sb", 0.6286, 0.3789, 0.3876], ["Sb", 0.8696, 0.1231, 0.3838], ["Sb", 0.6067, 0.8728, 0.3913], ["Sb", 0.8784, 0.6405, 0.3933], ["Ga", 0.0028, 0.2566, 0.3439], ["Ga", 0.2486, 0.0001, 0.3451], ["Ga", 0.0025, 0.7561, 0.3455], ["Ga", 0.2578, 0.5028, 0.3449], ["Ga", 0.4955, 0.2474, 0.3457], ["Ga", 0.7391, 0.9903, 0.3447], ["Ga", 0.4979, 0.7477, 0.3443], ["Ga", 0.7597, 0.5068, 0.3461], ["Sb", 0.125, 0.125, 0.3009], ["Sb", 0.375, 0.375, 0.3009], ["Sb", 0.125, 0.625, 0.3009], ["Sb", 0.375, 0.875, 0.3009], ["Sb", 0.625, 0.125, 0.3009], ["Sb", 0.875, 0.375, 0.3009], ["Sb", 0.625, 0.625, 0.3009], ["Sb", 0.875, 0.875, 0.3009], ["Ga", 0.0, 0.0, 0.2579], ["Ga", 0.25, 0.25, 0.2579], ["Ga", 0.0, 0.5, 0.2579], ["Ga", 0.25, 0.75, 0.2579], ["Ga", 0.5, 0.0, 0.2579], ["Ga", 0.75, 0.25, 0.2579], ["Ga", 0.5, 0.5, 0.2579], ["Ga", 0.75, 0.75, 0.2579], ["Sb", 0.125, 0.375, 0.2149], ["Sb", 0.375, 0.125, 0.2149], ["Sb", 0.125, 0.875, 0.2149], ["Sb", 0.375, 0.625, 0.2149], ["Sb", 0.625, 0.375, 0.2149], ["Sb", 0.875, 0.125, 0.2149], ["Sb", 0.625, 0.875, 0.2149], ["Sb", 0.875, 0.625, 0.2149], ["Ga", 0.0, 0.25, 0.172], ["Ga", 0.25, 0.0, 0.172], ["Ga", 0.0, 0.75, 0.172], ["Ga", 0.25, 0.5, 0.172], ["Ga", 0.5, 0.25, 0.172], ["Ga", 0.75, 0.0, 0.172], ["Ga", 0.5, 0.75, 0.172], ["Ga", 0.75, 0.5, 0.172], ["Sb", 0.125, 0.125, 0.129], ["Sb", 0.375, 0.375, 0.129], ["Sb", 0.125, 0.625, 0.129], ["Sb", 0.375, 0.875, 0.129], ["Sb", 0.625, 0.125, 0.129], ["Sb", 0.875, 0.375, 0.129], ["Sb", 0.625, 0.625, 0.129], ["Sb", 0.875, 0.875, 0.129], ["Ga", 0.9978, 0.9982, 0.0844], ["Ga", 0.2467, 0.2527, 0.082], ["Ga", 0.0123, 0.4849, 0.0842], ["Ga", 0.2517, 0.7495, 0.0855], ["Ga", 0.4908, 0.0069, 0.0854], ["Ga", 0.7533, 0.2472, 0.0852], ["Ga", 0.4991, 0.4978, 0.085], ["Ga", 0.7583, 0.7473, 0.0866], ["Sb", 0.1329, 0.3759, 0.0323], ["Sb", 0.3681, 0.1243, 0.0377], ["Sb", 0.1173, 0.8625, 0.0416], ["Sb", 0.373, 0.6241, 0.0396], ["Sb", 0.6254, 0.3701, 0.0424], ["Sb", 0.8622, 0.1117, 0.0392], ["Sb", 0.631, 0.8845, 0.0471], ["Sb", 0.8845, 0.6168, 0.046], ["Ga", 0.0134, 0.2103, 0.9951], ["Ga", 0.22, 0.0032, 0.9983], ["Ga", 0.0177, 0.7078, 0.9973], ["Ga", 0.2382, 0.5659, 0.9791], ["Ga", 0.5102, 0.2351, 0.994], ["Ga", 0.6716, 0.0092, 0.9891], ["Ga", 0.5439, 0.7328, 0.0077], ["Ga", 0.7561, 0.5088, 0.001], ["La", 0.0632, 0.0373, 0.6958], ["La", 0.9834, 0.2533, 0.6092], ["O", 0.4653, 0.4417, 0.4726], ["La", 0.7625, 0.4771, 0.8812], ["N", 0.4972, 0.6338, 0.5903], ["La", 0.026, 0.2833, 0.4977], ["La", 0.7677, 0.5386, 0.6654], ["O", 0.9261, 0.4365, 0.6325], ["La", 0.5317, 0.2401, 0.6153], ["La", 0.8846, 0.5153, 0.5709], ["La", 0.2045, 0.7836, 0.6563], ["O", 0.8812, 0.1263, 0.7144], ["N", 0.1547, 0.6621, 0.46], ["O", 0.353, 0.1259, 0.8927], ["O", 0.32, 0.052, 0.792], ["O", 0.535, 0.1777, 0.6856], ["N", 0.7182, 0.4801, 0.5345], ["N", 0.3404, 0.8689, 0.461], ["La", 0.539, 0.6855, 0.8593], ["La", 0.8145, 0.5023, 0.4777], ["La", 0.0462, 0.4715, 0.8223], ["La", 0.4308, 0.5575, 0.6518], ["La", 0.6608, 0.2177, 0.8227], ["La", 0.7302, 0.9875, 0.8816], ["N", 0.4585, 0.4936, 0.748], ["N", 0.5352, 0.0481, 0.4785], ["La", 0.723, 0.0854, 0.6795], ["La", 0.3468, 0.7877, 0.9392], ["O", 0.2737, 0.6266, 0.623], ["La", 0.6053, 0.7674, 0.6245], ["La", 0.0312, 0.7179, 0.9021], ["La", 0.9522, 0.3233, 0.715], ["O", 0.1057, 0.1642, 0.5611], ["La", 0.2339, 0.4619, 0.7411], ["La", 0.2529, 0.2522, 0.6688], ["N", 0.0988, 0.1333, 0.8592], ["O", 0.6484, 0.7485, 0.7708], ["O", 0.6445, 0.608, 0.4554], ["La", 0.8712, 0.0269, 0.7693], ["O", 0.137, 0.8921, 0.5323], ["O", 0.2845, 0.4455, 0.6782], ["La", 0.2695, 0.4977, 0.4782], ["La", 0.8082, 0.7364, 0.8235], ["O", 0.687, 0.5855, 0.831], ["La", 0.2597, 0.6975, 0.8286], ["La", 0.1839, 0.1607, 0.9194], ["La", 0.0138, 0.6826, 0.7398], ["La", 0.2671, 0.2633, 0.564], ["O", 0.8719, 0.6828, 0.6916], ["N", 0.9233, 0.9271, 0.893], ["O", 0.3364, 0.7382, 0.7031], ["O", 0.5344, 0.3265, 0.8548], ["O", 0.1165, 0.8373, 0.7151], ["O", 0.0641, 0.0511, 0.7691], ["La", 0.7174, 0.7243, 0.5368], ["O", 0.7716, 0.6639, 0.6067], ["O", 0.0552, 0.6807, 0.6299], ["N", 0.6678, 0.8352, 0.8516], ["La", 0.7502, 0.4895, 0.7776], ["O", 0.1672, 0.3472, 0.6105], ["O", 0.3847, 0.8089, 0.8777], ["O", 0.0658, 0.9351, 0.6359], ["O", 0.2501, 0.3161, 0.4964], ["O", 0.8055, 0.157, 0.6204], ["O", 0.4614, 0.949, 0.7307], ["La", 0.3711, 0.9907, 0.8516], ["La", 0.9414, 0.9662, 0.9549], ["N", 0.1064, 0.6293, 0.9637], ["La", 0.4395, 0.235, 0.4862], ["La", 0.9736, 0.811, 0.506], ["O", 0.1771, 0.3457, 0.9243], ["O", 0.8565, 0.6602, 0.8882], ["N", 0.7973, 0.4527, 0.9541], ["O", 0.2951, 0.2723, 0.7439], ["La", 0.4276, 0.401, 0.8061], ["N", 0.5079, 0.2845, 0.5454], ["O", 0.3301, 0.0925, 0.5268], ["O", 0.4, 0.8031, 0.793], ["O", 0.9089, 0.5841, 0.7893], ["O", 0.0713, 0.5074, 0.7092], ["N", 0.7603, 0.4092, 0.7159], ["La", 0.5058, 0.0163, 0.5455], ["N", 0.0696, 0.2209, 0.6747], ["La", 0.9211, 0.2243, 0.8734], ["N", 0.4839, 0.331, 0.953], ["O", 0.5759, 0.0531, 0.6105], ["O", 0.5493, 0.2639, 0.7721], ["O", 0.5532, 0.0544, 0.842], ["La", 0.4164, 0.005, 0.6511], ["N", 0.7527, 0.9055, 0.6551], ["N", 0.953, 0.2286, 0.9447], ["N", 0.6088, 0.6655, 0.6822], ["O", 0.8222, 0.0848, 0.83], ["La", 0.5702, 0.3639, 0.7126], ["N", 0.7597, 0.8157, 0.4806], ["O", 0.8897, 0.8322, 0.7697], ["O", 0.2677, 0.0483, 0.6962], ["O", 0.1043, 0.0918, 0.9804], ["La", 0.4291, 0.135, 0.7427], ["O", 0.9451, 0.9767, 0.4731], ["La", 0.9142, 0.7938, 0.6279], ["O", 0.7832, 0.3595, 0.8212], ["O", 0.6556, 0.6302, 0.9918], ["N", 0.8172, 0.2937, 0.4738], ["La", 0.7379, 0.0023, 0.4732], ["O", 0.0471, 0.3352, 0.7725], ["O", 0.252, 0.948, 0.9517], ["La", 0.2813, 0.4596, 0.8896], ["La", 0.0335, 0.9673, 0.841], ["La", 0.5736, 0.912, 0.7889], ["La", 0.4865, 0.6785, 0.7383], ["La", 0.5156, 0.5149, 0.9585], ["La", 0.0079, 0.4301, 0.9403], ["La", 0.5194, 0.2072, 0.907], ["O", 0.6198, 0.5968, 0.9097], ["La", 0.336, 0.7073, 0.5696], ["La", 0.1706, 0.1991, 0.7945], ["N", 0.9178, 0.3349, 0.5505], ["N", 0.9513, 0.4108, 0.8792], ["La", 0.7633, 0.2602, 0.9609], ["La", 0.7436, 0.8035, 0.7152], ["O", 0.0182, 0.463, 0.474], ["N", 0.3238, 0.8827, 0.6104], ["O", 0.7474, 0.9375, 0.9505], ["N", 0.6053, 0.1306, 0.9698], ["O", 0.3939, 0.5636, 0.8433], ["La", 0.1181, 0.5051, 0.6444], ["O", 0.9287, 0.7766, 0.9605], ["O", 0.8715, 0.8479, 0.5616], ["La", 0.7383, 0.7295, 0.9393], ["O", 0.524, 0.7761, 0.9582], ["N", 0.3526, 0.1637, 0.6175], ["O", 0.1595, 0.6131, 0.7801], ["O", 0.7098, 0.0801, 0.5317], ["La", 0.1745, 0.9935, 0.5858], ["O", 0.62, 0.8666, 0.5632], ["O", 0.8941, 0.6372, 0.5188], ["O", 0.7279, 0.2174, 0.8963], ["O", 0.146, 0.5827, 0.8694], ["La", 0.5218, 0.4852, 0.5413], ["La", 0.7631, 0.9991, 0.5873], ["La", 0.2169, 0.9999, 0.487], ["N", 0.1082, 0.1402, 0.4507], ["La", 0.741, 0.2761, 0.5351], ["O", 0.2377, 0.3808, 0.8218], ["O", 0.3336, 0.5493, 0.5321], ["N", 0.3401, 0.5796, 0.9399], ["La", 0.2851, 0.8934, 0.7453], ["O", 0.5486, 0.4071, 0.6475], ["O", 0.6997, 0.9882, 0.744], ["O", 0.1372, 0.8206, 0.8564]]}, "definitions": "The barrier for holes is the channel's valence edge less the insulator's, and that for electrons is the insulator's conduction edge less the channel's. By our own rule, the glass's valence edge passes over one filled level for every 20 anions, which in oxides usually puts it 0.2 to 0.7 eV under the highest, and with nitrogen can put it further. Its conduction edge passes over up to as many empty levels that are spread over fewer than ten atoms.", "run_times": ["r²SCAN and HSE06 on the channel's crystal in our DFT code (8 atoms): 64 s on 16 vCPUs (AMD EPYC).", "melt, quench and vibrations of the glass with PET-MAD, 6 runs (92 atoms): 809 to 1,671 s each on 4 vCPUs (AMD EPYC, Intel Xeon).", "r²SCAN relaxation of the glass in our DFT code, 6 runs (92 atoms): 412 to 1,314 s each on 16 vCPUs (AMD EPYC).", "levels of the glass in our DFT code, once with HSE06 and twice with dielectric-dependent PBE0, 6 runs (92 atoms): 327 to 481 s each on 16 vCPUs (AMD EPYC).", "melt and quench of the insulator on the channel with PET-MAD, 10 runs (239 atoms): 1,060 to 2,718 s each on 16 vCPUs (AMD EPYC).", "r²SCAN relaxation of the stack in our DFT code, 10 runs (239 atoms): 495 to 1,188 s each on 16 vCPUs (AMD EPYC, Intel Xeon)."]}